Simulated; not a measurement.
{"formula": "Sr2Bi2O5", "space_group": "P2_1/m", "property": "point defect", "of": {"defect": "Cl on O's site", "site": ["O", "4f", 0.1865, 0.5106, 0.9276]}, "method": {"name": "HSE06 supercell at one k-point, with the atoms held where r²SCAN left them after a search in PBEsol, and corrected for its size", "program": "VASP 6.6.1, with our DFT code for the band gap and the permittivities, and pydefect 0.10.1 for the correction"}, "notes": ["Only the nearest neighbours are listed, so longer bonds may be left out."], "caution": "Some of these results are doubtful; see the notes after them.", "structure": {"cell": {"a": 7.433, "b": 6.186, "c": 7.666, "beta": 104.49}, "sites": [["Sr", "2e", 0.1058, 0.25, 0.1495], ["Sr", "2e", 0.1325, 0.25, 0.6579], ["Bi", "2e", 0.617, 0.25, 0.0364], ["Bi", "2e", 0.6333, 0.25, 0.5256], ["O", "2e", 0.5162, 0.25, 0.7518], ["O", "4f", 0.1719, 0.5106, 0.4091], ["O", "4f", 0.1865, 0.5106, 0.9276]], "relaxed_in": "r²SCAN", "starting_structure": "a calculated one from the Materials Project"}, "values": {"host_band_gap_eV": 3.21, "stable_charges": [1, 0, -1], "transition_levels": [{"charges": "+1/0", "above_valence_band_eV": 2.72, "below_conduction_band_eV": 0.49}, {"charges": "0/-1", "above_valence_band_eV": 2.94, "below_conduction_band_eV": 0.27}]}, "ground_state": {"method": "r²SCAN", "program": "our DFT code", "energy_above_hull_meV_per_atom": 0, "magnetic_order": "none"}, "notes_on_the_results": {"notes": ["Charges from +1 to −1 were calculated, in a supercell of 54 atoms whose images lie 9.7 Å apart. There, at one mean-value k-point, away from Γ, VASP relaxed 13 defect structures with PBEsol, and then, with r²SCAN, the best at each charge that the defect held. A relaxation stops, often at its first step in the second functional, once it is predicted to gain under 4 meV more in the first or 8 meV in the second, and that gain is counted. One that runs out of steps may have up to 50 meV left. The size correction (after Kumagai and Oba) uses a static permittivity of 8.6 to 10.5 by axis. Of three sites it is on the one that is lowest at a charge of +1, by 0.05 and 0.56 eV in PBEsol. Its other charges were started only there, and on another site its levels may differ.", "VASP then ran HSE06 on three of the defect's structures and on the perfect cell, with the atoms held. Those are the states that were stable in r²SCAN or might become so, and the hybrid hasn't tested any other charge. The valence-band top is the perfect cell's highest level, moved by r²SCAN's step from its k-point to the true top, and the gap of 3.2 eV is HSE06's by our DFT code. These values leave out spin–orbit coupling, which narrows the ground state's gap by 0.06 eV.", "As the Fermi level rises through the gap, the defect's charge goes from +1 to 0, then −1. (+1/0) lies 2.72 eV above the valence-band top and 0.49 eV below the conduction-band bottom. (0/−1) lies 2.94 eV above the valence-band top and 0.27 eV below the conduction-band bottom.", "Counting from the valence-band top, the study from r²SCAN's energies, in the same gap, has (+1/0) at 2.62 eV; (0/−1) at 2.84 eV.", "At a charge of +1, it has 2 Bi at 2.69 to 3.25 Å, 3 Sr at 2.80 to 2.85 Å and 4 O at 3.14 to 3.26 Å, where O had 1 Bi at 2.05 Å, 3 Sr at 2.52 to 2.57 Å and 4 O at 2.96 to 3.24 Å, and one Bi atom has moved 0.7 Å away from the defect's site. At a charge of 0, with one unpaired electron and 43% of the atoms' spin on one Bi, it has 2 Bi at 2.73 to 3.24 Å, 3 Sr at 2.80 to 2.88 Å and 4 O at 3.08 to 3.18 Å, where O had 1 Bi at 2.05 Å, 3 Sr at 2.52 to 2.57 Å and 4 O at 2.96 to 3.24 Å, and one Bi atom has moved 0.8 Å away from the defect's site. At a charge of −1, it has 3 Sr at 2.76 to 2.86 Å, 2 Bi at 2.85 to 3.21 Å and 5 O at 3.07 to 3.32 Å, where O had 1 Bi at 2.05 Å, 3 Sr at 2.52 to 2.57 Å and 5 O at 2.96 to 3.47 Å, and one Bi atom has moved 0.9 Å away from the defect's site.", "The charge 0 is stable by only 0.11 eV, which is within this method's error, so it may not be stable at all. In such a compound of Bi, HSE06's gap may be too wide as well as too narrow, and the levels' depths err with it.", "The remaining notes are on the crystal's structure and ground state.", "Without spin–orbit coupling, a wide gap in r²SCAN of an oxide of Bi is typically within about 10% of the measured edge of absorption."], "on_the_method": {"known_error": "Twenty donors' levels were 0.13 eV from measured ones on average, but the eight deeper than 0.1 eV were 0.3 off and the worst 1.2."}}, "run_times": {"this_property": ["Our DFT code, r²SCAN single point (18 atoms, 24 k-points): 19 s on 4 vCPUs (Intel Xeon Platinum 8259CL).", "Our DFT code, HSE06 single point with band energies (18 atoms, 24 k-points, bands at 3 k-points): 1.8 min on 16 vCPUs (AMD EPYC).", "Our DFT code, r²SCAN single point with band energies (18 atoms, 75 k-points, bands at 4 k-points): 19 s on 4 vCPUs (AMD EPYC).", "Our DFT code, r²SCAN DFPT Γ-point phonons, permittivity and Born charges with their ground state (18 atoms, 48 k-points, further k-points of its own for the field's response): 92 s on 16 vCPUs (AMD EPYC).", "pydefect, finite-size charge corrections, 14 runs: 2 to 3 s each on 4 vCPUs, summing to 36 s.", "Its runs, timed or not, include those on the perfect crystal, and the semilocal search for the defect's structures."]}}